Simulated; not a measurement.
{"material": "amorphous SiO₂/largely crystalline HfO₂ with an oxide layer of 75% Th and 25% Mg", "family": "dipole layers between amorphous silica and largely crystalline hafnia", "design": {"dopant": "Th", "codopant": "Mg", "share": 25}, "added_cations_1e14_per_cm2": {"Mg": 1.81, "Th": 5.44}, "method": "Learned potentials made this structure. NEP89 quenched the two films, and PET-MAD relaxed them, and then, with every mass set to 25 u, melted the middle of the stack at 5000 K, held it at 3200 K for 4.5 ps, cooled it to 1400 K in 9 ps and then to 100 K, and relaxed it. r²SCAN at 500 eV (PAW, Γ point, dipole correction) then relaxed it for up to 12 steps, towards 0.12 eV/Å. Atoms tagged 0 stayed where the potentials put them, and those tagged 2 moved as one body. The undoped stacks' and crystalline oxides' values were calculated beforehand in the DFT code, with the same PAW files. A threshold shift is the vacuum step of a blank, which is the same stack with a layer of HfO₂, less this stack's.", "check_against_measurements": "This method missed its check: for six elements, differences between mean shifts were 0.32 V off, where 0.25 was allowed and predicting no change gives 0.44. That supports a large change's direction, and not its size. The other quantities are unchecked. No measured shift was compared for Th.", "limits": "There is no silicon channel, gate metal or fixed charge, and the layer was put at the interface by hand. The potentials have no explicit long-range electrostatics. PET-MAD's energies favour large dipoles more than r²SCAN's do, so it probably exaggerates differences between layers. The slab's free faces can set its gap. The melt's height is fixed by an assumed volume for each oxide, which the added thickness mostly repeats.", "note": "This is one small glass. Its step scatters from glass to glass by 0.6 to 1.2 V, depending on the layer, so only the mean of many is a prediction. A state's shares are as the DFT code divides it among the atoms, and another division would give other shares.", "zero_of_the_shifts": "The blank only adds HfO₂ to HfO₂, which should shift nothing, yet its vacuum step lies 0.26 ± 0.05 V from that of the stack with no layer, for an unknown cause. So the zero of these shifts is unsure by about that much, and those from the blank were mostly more negative than the measured ones.", "threshold_shift_of_all_cells_V": {"mean": -0.426, "standard_error": 0.066, "cells": 126, "mean_from_the_stack_with_no_layer": -0.151}, "r2SCAN": {"vacuum_step_hafnia_less_silica_eV": -2.627, "slab_gap_eV": 2.858, "highest_filled_state_shares": {"O": 0.95, "Si": 0.04, "Hf": 0.0, "Th": 0.0, "Mg": 0.01}, "lowest_empty_state_shares": {"O": 0.44, "Si": 0.0, "Hf": 0.56, "Th": 0.0, "Mg": 0.0}, "threshold_shift_V": 1.165, "largest_force_left_eV_per_angstrom": 0.293, "dopants": {"Mg": {"effective_coordination_number": 3.9, "oxygen_bond_angstrom": 1.97, "share_of_its_oxygens_on_Si": 0.88, "share_of_its_oxygens_on_Hf": 0.38}, "Th": {"effective_coordination_number": 5.78, "oxygen_bond_angstrom": 2.366, "share_of_its_oxygens_on_Si": 0.55, "share_of_its_oxygens_on_Hf": 0.52}}, "Si_O_Si_bridges": 39, "oxygens_on_one_Si": 18, "O_O_bonds": 0}, "structure_from_the_learned_potentials": {"cell_angstrom": [10.5, 10.5, 29.0], "elements": "O Si O O O O O O O O O O O Si Si Si O O Si Si O O O O Si Si O Si Si O Si O Si O O O O Si O Si Si O O O Si O O O O O Si O O O O O O O Si O Si O Si O O Si Si Si Si O O O Hf O O Hf Hf O O O O O O O O O O O O Hf O O O Hf O Hf O O O O O O Hf O Hf O O Hf Hf Hf O O Hf O O O Hf Hf O O O O Hf O Hf Hf O Hf O Hf O Hf O O Hf Hf O O O Hf O O O Hf O O O O Th O O O O Th Th O O O Th Th Mg O Th Mg O O", "tags": "0110011100010000110011011111000110010011100000101001011000011110001100111112112222211121222111121121222111221121222211221121212211222112221112121111111111111111111111", "positions_angstrom": [[9.02, 7.674, 5.974], [9.278, 7.964, 11.931], [3.272, 6.876, 10.625], [6.569, 7.898, 8.583], [5.704, 0.952, 7.625], [1.685, 0.634, 12.688], [1.616, 8.872, 17.948], [2.687, 1.919, 9.182], [7.184, 9.766, 6.036], [5.627, 4.313, 5.407], [6.888, 3.154, 7.292], [9.253, 6.314, 12.126], [9.786, 10.264, 5.933], [10.114, 6.482, 6.312], [3.222, 9.884, 6.254], [6.782, 3.162, 5.664], [0.154, 8.567, 12.455], [0.947, 4.393, 15.184], [4.653, 4.762, 6.673], [9.652, 3.538, 5.948], [5.722, 6.109, 10.326], [0.771, 6.567, 10.467], [3.261, 10.345, 7.806], [5.811, 2.685, 9.703], [4.673, 6.701, 11.403], [2.132, 6.229, 9.664], [1.974, 9.954, 10.096], [9.169, 8.964, 16.494], [9.175, 4.836, 8.57], [6.327, 1.685, 5.173], [5.993, 0.391, 6.101], [7.144, 10.056, 10.158], [0.463, 1.597, 12.231], [0.166, 2.249, 5.807], [3.303, 5.57, 6.249], [10.229, 7.729, 16.345], [5.41, 5.811, 7.639], [2.508, 6.942, 6.666], [5.178, 8.167, 11.987], [5.19, 2.753, 11.228], [7.78, 8.825, 9.3], [2.224, 7.022, 8.258], [3.272, 8.268, 6.173], [9.987, 6.098, 7.904], [8.67, 9.215, 6.464], [1.891, 0.118, 5.632], [8.776, 8.113, 10.374], [4.352, 3.371, 7.51], [4.085, 4.784, 16.175], [10.084, 5.055, 5.501], [0.534, 0.724, 6.336], [9.742, 4.542, 10.103], [1.067, 7.062, 5.954], [9.462, 1.017, 12.028], [5.177, 1.248, 11.883], [8.748, 9.251, 8.086], [8.274, 3.358, 5.092], [9.363, 3.619, 7.531], [5.638, 2.512, 8.098], [3.666, 3.3, 11.148], [4.783, 8.714, 13.481], [4.505, 5.848, 12.742], [10.382, 5.485, 11.291], [4.597, 10.316, 5.533], [0.81, 0.624, 7.965], [6.348, 6.304, 8.839], [2.356, 3.095, 10.209], [1.346, 3.904, 13.672], [2.168, 0.381, 8.855], [7.698, 5.417, 8.834], [5.645, 10.096, 13.772], [2.165, 4.588, 9.533], [2.268, 5.194, 16.533], [2.899, 3.402, 13.775], [6.99, 0.886, 20.113], [1.949, 0.726, 23.475], [5.34, 0.664, 19.157], [5.354, 2.504, 18.444], [3.698, 7.124, 23.907], [3.698, 9.931, 23.848], [7.197, 9.933, 23.855], [7.2, 1.875, 23.906], [3.698, 4.682, 23.853], [6.786, 4.21, 17.472], [0.166, 6.176, 20.17], [4.454, 5.898, 19.539], [8.938, 4.729, 21.899], [6.048, 3.563, 12.331], [8.947, 7.45, 22.092], [8.947, 0.728, 23.478], [5.447, 9.977, 21.894], [8.039, 8.612, 12.83], [1.836, 0.959, 15.466], [6.948, 2.255, 16.733], [3.894, 9.877, 15.911], [1.948, 5.976, 23.48], [8.329, 2.424, 15.34], [8.788, 1.808, 17.85], [8.937, 9.977, 21.893], [0.316, 8.774, 20.196], [7.196, 4.684, 23.861], [5.447, 4.728, 21.898], [5.449, 0.727, 23.479], [1.57, 3.273, 17.63], [5.612, 9.123, 16.495], [0.75, 0.827, 19.393], [3.698, 1.872, 23.905], [0.199, 3.313, 22.38], [7.468, 6.012, 17.142], [1.863, 2.544, 19.406], [1.946, 4.724, 21.897], [2.329, 6.967, 15.689], [3.7, 8.562, 22.377], [1.949, 2.198, 22.088], [5.448, 7.449, 22.094], [1.946, 9.973, 21.892], [2.09, 9.766, 19.667], [9.128, 4.849, 19.847], [0.196, 9.932, 23.845], [0.199, 7.124, 23.905], [7.421, 3.577, 20.276], [3.42, 8.091, 20.28], [0.199, 8.561, 22.375], [1.876, 6.131, 18.355], [7.198, 3.318, 22.382], [2.546, 5.981, 20.21], [7.2, 7.126, 23.908], [3.699, 3.313, 22.379], [9.318, 5.815, 18.002], [5.603, 7.642, 19.516], [0.2, 1.873, 23.904], [8.947, 5.978, 23.483], [5.451, 2.2, 22.093], [0.135, 3.436, 20.196], [0.129, 7.459, 18.533], [5.449, 5.977, 23.483], [8.948, 2.201, 22.091], [0.197, 4.682, 23.851], [7.719, 8.621, 15.868], [5.726, 4.248, 19.444], [3.388, 3.758, 20.176], [1.948, 7.447, 22.09], [5.435, 2.33, 15.222], [7.198, 8.567, 22.379], [7.064, 5.932, 19.366], [1.049, 2.581, 11.056], [6.414, 0.349, 17.272], [0.89, 4.852, 12.432], [3.674, 1.14, 14.092], [9.96, 10.251, 15.94], [9.045, 8.916, 18.143], [6.002, 7.35, 17.493], [7.216, 5.767, 15.177], [1.725, 9.013, 15.547], [10.388, 2.091, 16.045], [4.863, 9.286, 18.487], [3.196, 9.119, 13.447], [5.374, 7.802, 14.695], [8.931, 0.232, 19.614], [5.303, 4.54, 14.305], [7.335, 7.5, 14.269], [0.323, 2.602, 13.577], [7.313, 0.295, 12.155], [1.799, 9.331, 11.836], [7.119, 8.598, 20.287], [3.313, 0.924, 19.622]]}, "structure_after_r2SCAN": {"cell_angstrom": [10.5, 10.5, 29.0], "elements": "O Si O O O O O O O O O O O Si Si Si O O Si Si O O O O Si Si O Si Si O Si O Si O O O O Si O Si Si O O O Si O O O O O Si O O O O O O O Si O Si O Si O O Si Si Si Si O O O Hf O O Hf Hf O O O O O O O O O O O O Hf O O O Hf O Hf O O O O O O Hf O Hf O O Hf Hf Hf O O Hf O O O Hf Hf O O O O Hf O Hf Hf O Hf O Hf O Hf O O Hf Hf O O O Hf O O O Hf O O O O Th O O O O Th Th O O O Th Th Mg O Th Mg O O", "tags": "0110011100010000110011011111000110010011100000101001011000011110001100111112112222211121222111121121222111221121222211221121212211222112221112121111111111111111111111", "positions_angstrom": [[9.02, 7.674, 5.974], [9.06, 7.979, 11.965], [3.197, 6.78, 10.602], [6.569, 7.898, 8.583], [5.704, 0.952, 7.625], [1.36, 0.549, 12.396], [1.064, 8.431, 17.336], [2.701, 1.898, 9.209], [7.184, 9.766, 6.036], [5.627, 4.313, 5.407], [6.888, 3.154, 7.292], [9.07, 6.323, 12.062], [9.786, 10.264, 5.933], [10.114, 6.482, 6.312], [3.222, 9.884, 6.254], [6.782, 3.162, 5.664], [-0.045, 8.48, 12.638], [0.132, 4.178, 15.01], [4.653, 4.762, 6.673], [9.652, 3.538, 5.948], [5.709, 6.02, 10.285], [0.703, 6.616, 10.466], [3.261, 10.345, 7.806], [5.653, 2.639, 9.713], [4.609, 6.557, 11.304], [2.044, 6.204, 9.632], [1.921, 9.854, 9.99], [8.589, 8.551, 15.988], [9.175, 4.836, 8.57], [6.327, 1.685, 5.173], [5.993, 0.391, 6.101], [7.038, 10.048, 10.18], [0.151, 1.505, 11.914], [0.166, 2.249, 5.807], [3.303, 5.57, 6.249], [9.668, 7.349, 15.758], [5.41, 5.811, 7.639], [2.508, 6.942, 6.666], [5.109, 8.013, 11.906], [4.916, 2.44, 11.166], [7.742, 8.88, 9.303], [2.224, 7.022, 8.258], [3.272, 8.268, 6.173], [9.987, 6.098, 7.904], [8.67, 9.215, 6.464], [1.891, 0.118, 5.632], [8.773, 8.184, 10.379], [4.352, 3.371, 7.51], [3.782, 4.565, 16.17], [10.084, 5.055, 5.501], [0.534, 0.724, 6.336], [9.698, 4.544, 10.088], [1.067, 7.062, 5.954], [9.195, 0.873, 11.699], [4.766, 0.874, 11.594], [8.748, 9.251, 8.086], [8.274, 3.358, 5.092], [9.363, 3.619, 7.531], [5.638, 2.512, 8.098], [3.448, 3.175, 11.283], [4.398, 8.606, 13.255], [4.523, 5.601, 12.565], [10.239, 5.545, 11.238], [4.597, 10.316, 5.533], [0.81, 0.624, 7.965], [6.348, 6.304, 8.839], [2.215, 3.066, 10.184], [0.806, 3.806, 13.582], [2.168, 0.381, 8.855], [7.698, 5.417, 8.834], [5.236, 9.934, 13.768], [2.078, 4.562, 9.518], [1.851, 4.777, 16.102], [2.359, 3.402, 13.986], [6.581, 0.642, 19.762], [1.356, 0.405, 22.844], [4.855, 0.293, 18.944], [4.876, 2.06, 18.034], [3.104, 6.804, 23.276], [3.104, 9.611, 23.216], [6.603, 9.613, 23.224], [6.606, 1.554, 23.274], [3.105, 4.362, 23.222], [6.294, 3.899, 16.875], [-0.41, 5.79, 19.597], [3.838, 5.583, 18.998], [8.345, 4.408, 21.268], [5.883, 2.952, 12.37], [8.354, 7.13, 21.46], [8.354, 0.408, 22.846], [4.853, 9.656, 21.263], [7.785, 8.578, 12.784], [1.179, 0.568, 15.099], [6.446, 1.84, 16.372], [3.284, 9.627, 15.545], [1.355, 5.656, 22.848], [7.686, 1.693, 14.806], [8.307, 1.718, 17.43], [8.344, 9.657, 21.262], [-0.212, 8.422, 19.59], [6.603, 4.364, 23.23], [4.854, 4.408, 21.267], [4.856, 0.407, 22.848], [1.167, 2.872, 17.106], [5.05, 8.908, 16.083], [0.205, 0.442, 18.657], [3.105, 1.552, 23.274], [-0.394, 2.993, 21.748], [6.887, 5.831, 16.65], [1.338, 2.144, 18.873], [1.352, 4.404, 21.266], [1.815, 6.487, 15.106], [3.107, 8.242, 21.745], [1.356, 1.878, 21.457], [4.855, 7.129, 21.463], [1.352, 9.653, 21.261], [1.555, 9.41, 18.99], [8.558, 4.401, 19.208], [-0.397, 9.612, 23.214], [-0.394, 6.804, 23.274], [6.798, 3.33, 19.656], [2.812, 7.743, 19.689], [-0.394, 8.241, 21.744], [1.303, 5.758, 17.781], [6.605, 2.998, 21.751], [1.956, 5.642, 19.629], [6.606, 6.806, 23.277], [3.106, 2.993, 21.748], [8.725, 5.459, 17.456], [4.963, 7.325, 18.966], [-0.393, 1.553, 23.273], [8.354, 5.658, 22.851], [4.857, 1.88, 21.462], [-0.427, 3.055, 19.602], [-0.433, 7.06, 17.973], [4.856, 5.657, 22.852], [8.355, 1.881, 21.46], [-0.396, 4.362, 23.219], [7.122, 8.139, 15.482], [5.114, 3.963, 18.73], [2.827, 3.416, 19.589], [1.355, 7.127, 21.459], [4.834, 1.991, 15.043], [6.604, 8.247, 21.748], [6.409, 5.672, 18.76], [0.815, 2.544, 10.839], [6.128, -0.069, 17.073], [0.686, 4.836, 12.355], [3.1, 0.898, 13.957], [9.307, 9.91, 15.558], [8.468, 8.425, 17.637], [5.325, 7.098, 16.992], [6.707, 5.484, 14.704], [1.127, 8.532, 14.955], [9.836, 1.717, 15.62], [4.212, 9.063, 18.066], [2.832, 8.944, 13.044], [4.79, 7.581, 14.436], [8.341, -0.14, 18.957], [4.874, 4.193, 14.184], [6.705, 7.201, 13.737], [-0.105, 2.478, 13.252], [6.999, 0.37, 12.188], [1.466, 9.189, 11.608], [6.49, 8.368, 19.669], [2.761, 0.586, 19.183]]}, "run_times": ["melt and quench of 2 cells with the learned potential PET-MAD, 64 runs (166 atoms): 3,061 to 6,061 s each on 4 vCPUs (AMD EPYC, Intel Xeon).", "r²SCAN relaxation, 127 runs (166 atoms): 162 to 914 s each on 16 vCPUs (AMD EPYC, Intel Xeon).", "HSE06 single point, 4 runs (166 atoms): 492 to 948 s each on 16 vCPUs (AMD EPYC, Intel Xeon)."]}